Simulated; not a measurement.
{"formula": "Sr8Mn3N9", "space_group": "P2_1/c", "property": "band gap", "method": {"name": "HSE06, without phonons or spin–orbit coupling", "program": "dft", "known_error": "In our tests HSE06 gave no result for about one crystal in 500."}, "notes": ["The remaining notes are on the crystal's structure and ground state.", "r²SCAN can choose the wrong magnetic order, or give one to a crystal that really has none."], "caution": "The crystal's structure or ground state is in some doubt; see the notes after the results.", "values": {"band_gap_eV": null}, "structure": {"cell": {"a": 7.545, "b": 10.633, "c": 18.863, "beta": 106.42}, "sites": [["Sr", "4e", 0.0116, 0.1202, 0.1463], ["Sr", "4e", 0.0725, 0.6216, 0.1431], ["Sr", "4e", 0.1921, 0.1288, 0.5507], ["Sr", "4e", 0.2171, 0.878, 0.0669], ["Sr", "4e", 0.2529, 0.6318, 0.7706], ["Sr", "4e", 0.274, 0.1262, 0.7805], ["Sr", "4e", 0.4778, 0.627, 0.4172], ["Sr", "4e", 0.4795, 0.1252, 0.4237], ["Mn", "4e", 0.2028, 0.1286, 0.9374], ["Mn", "4e", 0.2027, 0.6209, 0.9308], ["Mn", "4e", 0.4573, 0.6268, 0.2529], ["N", "4e", 0.0036, 0.6268, 0.8522], ["N", "4e", 0.0253, 0.1391, 0.8535], ["N", "4e", 0.1501, 0.1264, 0.0183], ["N", "4e", 0.1715, 0.6193, 0.0192], ["N", "4e", 0.256, 0.616, 0.2829], ["N", "4e", 0.3499, 0.0553, 0.197], ["N", "4e", 0.4254, 0.7297, 0.1831], ["N", "4e", 0.421, 0.1193, 0.9326], ["N", "4e", 0.4285, 0.6241, 0.9227]], "relaxed_in": "r²SCAN", "starting_structure": "a measured one from the Crystallography Open Database"}, "ground_state": {"method": "r²SCAN", "program": "dft", "energy_above_hull_meV_per_atom": 4, "band_gap_eV": 0.28, "magnetic_order": "antiferromagnetic"}, "notes_on_the_results": {"notes": ["HSE06 gave no result. By the plan of the DFT code, the quick way to the hybrid's levels needs more memory than this cell's run had here, and no run with more gave a result. Another build or program may need far less.", "The remaining notes are on the crystal's structure and ground state.", "Calculated moments can open a gap as narrow as this crystal's in one that is really a metal, as r²SCAN's do in TaSe₂, though a real gap may also be wider."]}, "run_times": {"this_property": ["The DFT code, check of an input that wasn't run, unfinished: 45 s on 32 vCPUs (AMD EPYC)."]}}